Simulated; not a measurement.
{"formula": "Ra3Fe2O6", "space_group": "I4/mmm", "property": "refractive index and optical absorption", "method": {"name": "r²SCAN+U by independent particles, moved to HSE06's gap, without excitons, local fields, phonons or spin–orbit coupling", "program": "dft", "known_error": "We have no test on magnets, and in our tests on 54 other crystals with direct gaps over 1.2 eV, it missed the refractive index measured below the gap by 3% on average."}, "notes": ["In a magnet one shift for all transitions is crude, and those within an ion's own shell, which colour many such crystals, are missing.", "The onsets share the error of HSE06's gap. In our tests on 44 magnetic insulators of 3d metals, HSE06 missed the measured gap, mostly an edge of absorption, by 0.7 eV on average, and was usually too wide.", "The remaining notes are on the crystal's structure and ground state.", "Nearly all the compounds of Ra from which the hull is built are copies of like elements' compounds, so a missing competing phase is likelier than usual.", "In our tests on oxides, the gap in r²SCAN with a U missed measured ones by 0.5 eV on average, and was about as often too wide as too narrow.", "r²SCAN+U can choose the wrong magnetic order, or give one to a crystal that really has none."], "structure": {"cell": {"a": 4.061, "c": 22.281}, "sites": [["Ra", "2a", 0, 0, 0], ["Ra", "4e", 0, 0, 0.1809], ["Fe", "4e", 0, 0, 0.3962], ["O", "4e", 0, 0, 0.3116], ["O", "8g", 0, 0.5, 0.0881]], "relaxed_in": "r²SCAN+U (U = 2.5 eV on Fe)", "starting_structure": "a guess, made by putting other elements into another crystal's structure, with its cell estimated from like compounds, by learned potentials and a fit to DFT's volumes"}, "values": {"refractive_index_at_long_wavelengths": 2.09, "electronic_permittivity": 4.38, "refractive_index_at_589_nm": 2.17, "refractive_index_at_589_nm_by_polarisation": {"across c": 2.2, "along c": 2.13}, "birefringence_at_long_wavelengths": 0.044, "birefringence_at_589_nm": 0.063, "abbe_number": 17, "onset_of_direct_absorption_at_1_per_μm_eV": 3.5, "onset_above_band_gap_eV": 0.55, "onset_of_direct_absorption_at_10_per_μm_eV": 3.9, "direct_absorption_at_589_nm_per_μm": 0, "efficiency_of_an_ideal_solar_cell_0.5_μm_thick_by_direct_absorption_percent": 1.1}, "ground_state": {"method": "r²SCAN+U", "program": "dft", "energy_above_hull_meV_per_atom": 0, "magnetic_order": "antiferromagnetic"}, "notes_on_the_results": {"notes": ["Every transition is moved up by 1.03 eV, which makes the least direct gap 3.06 eV, as in HSE06. The band gap in HSE06 is 2.95 eV, and without phonons nothing is absorbed between the two.", "The transition across r²SCAN+U's least direct gap is forbidden or nearly so: its Kane energy 2|p|²/m is under 0.01 eV. The first transition at that point whose mean Kane energy is 1 eV or more lies 1.38 eV higher.", "Direct absorption that is under 1 per μm, but can still matter in a thick piece, begins at the least direct gap of 3.06 eV.", "Some polarisation reaches 1 per μm at 3.48 eV, and at 3.63 eV all of them do, a spread of 0.16 eV. By axis, it is first reached at 3.48 eV across c and 3.63 eV along c. In between, the strongest absorption falls back to 1.6 per μm, at 3.61 eV.", "Up to 10 eV, the mean ε₂, smoothed by 0.1 eV, has peaks of 3.5 at 4.2 eV, 5.1 at 4.9 eV, 2.8 at 6.6 eV and 2.6 at 7.3 eV.", "Sunlight (AM1.5G) offers 2.1 mA/cm² above the band gap of 2.95 eV, of which a film 500 nm thick on a mirror, with no reflection at its front, absorbs 0.4 by direct transitions. With only the radiative loss of a perfect absorber with that gap, a film's efficiency would be 1.1%."]}, "run_times": {"this_property": ["HSE06 single point with band energies (22 atoms, 15 k-points, bands at 3 k-points, spin-polarised): 39 s on 32 vCPUs (Intel Xeon).", "r²SCAN+U single point with independent-particle optics, 2 runs (22 atoms, 100 k-points, spin-polarised): 38 s (1 k-point for the optics, 84 empty bands) and 34 min (125 empty bands, k·p interpolation between the k-points) on 16 vCPUs (Intel Xeon).", "Together these used 9.6 vCPU-hours."]}}